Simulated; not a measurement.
{"formula": "NaCaNpCl6", "space_group": "P-31c", "property": "orbital make-up of the electronic states", "method": {"name": "r²SCAN+U (U = 1 eV on Np), with Löwdin's projections of the states", "program": "dft", "known_error": "We haven't tested it with a U on an f shell, and without a U another choice of orbitals often changes a share by 10 to 60% of itself, and typically moves a centre by 0.1 eV, or by 0.3 for an early metal's d and 0.7 for a metal's p."}, "notes": ["The DFT code projects the states on free atoms' orbitals, made orthogonal by Löwdin's method, and our own script averages over energy, so counts and shares are approximate.", "A shell's centre is the mean energy of the middle 80% of its filled states, over all its element's atoms, and its marks are the means around their 10% and 90% points. Its count includes its share of the bonds, so a formally empty shell has one too.", "Energies are from the valence-band top, and states are counted down to −12 eV, or −17 for Np 6d and Cl 3p. A shell may have gaps between its marks, so its centre is a mean and needn't be a level. Weight in a distant band can pull a mark far out, and the centre too.", "The U lowers the filled states of the shell that it acts on and raises the empty ones, so these figures depend on its size.", "In reality the 5f states of Np are much changed by spin–orbit coupling and by correlation, which are left out, so their figures are only a rough guide.", "The shares of the highest filled and the lowest empty state are means over any states that are degenerate with them. Those within 0.3 eV can differ, since a flatter band nearby can outweigh that state.", "The rest of the states lies in shells that aren't named, such as most elements' outer s, or in no orbital, as between the atoms. Most metals' empty p shells aren't projected on, so their neighbours' counts and shares take in part of that weight.", "The empty d shell of Ca is projected on for the shares, and not for the counts.", "The d shells of Ca and Np are wide enough to take in part of the neighbours' states, so their weight in the filled states can be too high.", "The remaining notes are on the crystal's structure and ground state.", "The ground state's moments on neptunium are the spins alone, without the orbital moments that spin–orbit coupling brings. The real moments on neptunium, and their order, may be quite different, or they may vanish.", "With spin–orbit coupling a gap in r²SCAN+U is usually too narrow, so it needn't be nearer the real one than the gap without.", "r²SCAN+U can choose the wrong magnetic order, or give one to a crystal that really has none."], "caution": "The crystal's structure or ground state is in some doubt; see the notes after the results.", "values": {"filled_shells": {"Np 6d": {"electrons_per_atom": 1.6, "centre_eV": null, "lower_mark_eV": null, "upper_mark_eV": -2.9}, "Np 5f": {"electrons_per_atom": 4.2, "centre_eV": -0.21, "lower_mark_eV": -1.9, "upper_mark_eV": 0.0}, "Cl 3p": {"electrons_per_atom": 5.6, "centre_eV": -3.05, "lower_mark_eV": -4.0, "upper_mark_eV": -2.3}}, "shares_within_0.3_eV_of_the_valence_band_top_percent": {"Np 5f": 91, "Cl 3p": 8, "the rest": 1}, "shares_within_0.3_eV_of_the_conduction_band_bottom_percent": {"Np 5f": 96, "Cl 3p": 2, "the rest": 1}, "shares_of_the_highest_filled_state_percent": {"Np 5f": 84, "Cl 3p": 15, "the rest": 1}, "shares_of_the_lowest_empty_state_percent": {"Np 5f": 97, "Cl 3p": 1, "Ca 3d": 1, "the rest": 1}, "other_spins_edge_below_the_valence_band_top_eV": 2.0, "other_spins_edge_above_the_conduction_band_bottom_eV": 0.84, "top_and_bottom_have_opposite_spins": false}, "structure": {"cell": {"a": 7.092, "c": 12.013}, "sites": [["Na", "2b", 0, 0, 0], ["Ca", "2c", "1/3", "2/3", 0.25], ["Np", "2d", "2/3", "1/3", 0.25], ["Cl", "12i", -0.0032, 0.3422, 0.6282]], "relaxed_in": "r²SCAN+U (U = 1 eV on Np)", "starting_structure": "a calculated one from the Alexandria database"}, "ground_state": {"method": "r²SCAN+U", "program": "dft", "energy_above_hull_meV_per_atom": 48, "magnetic_order": "ferromagnetic", "kind_of_order_is_decided_in_this_method": false}, "notes_on_the_results": {"notes": ["Part of Np 6d lies far down, among the s bands, which pull its lower mark down to −15.2 eV, and can pull its centre too, which comes out at −5.62 eV, so neither is given as a value.", "The remaining notes are on the crystal's structure and ground state.", "The magnetic order is undecided, since the lowest states are too close to rank with confidence. The spins lie 7.1 Å or more apart and hardly couple, so they would be paramagnetic at all but the lowest temperatures.", "The electrons with a U may settle in several states, and this is the lowest that a search found in this cell."]}, "run_times": {"this_property": ["r²SCAN+U single point with density of states, 2 runs (18 atoms, 48 k-points, 405-point k-mesh for the density of states, spin-polarised): 69 to 88 s each on 16 vCPUs (Intel Xeon).", "Of these, the runs added for the analysis of the shells (methods run: r²SCAN+U) used 23 vCPU-minutes.", "Of these, the runs added for the analysis of the band edges (methods run: r²SCAN+U) used 18 vCPU-minutes.", "A calculation may also rest on runs that weren't added for it."]}}